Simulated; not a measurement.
{"formula": "Yb(H2PO2)3", "space_group": "C2/m", "property": "surface energy and band edges", "of": {"face": "(2 0 1)", "terminations": ["H (out of HO2), with P at 1.31 Å, 2 H at 1.43 Å, 2 O (out of HO2) at 1.53 Å, O at 1.82 Å, H3P (out of H3PO3) at 2.10 Å, YbP (out of YbP2) at 2.90 Å, HO3 (out of H3PO3) at 3.65 Å, HO2 at 4.19 Å and P at 4.43 Å beneath it as cut", "2 H, with O at 0.39 Å, H2P (out of H3PO3) at 0.65 Å, P (out of YbP2) at 1.50 Å, 3 O (out of H3PO3) at 2.23 Å, H (out of HO2) at 2.71 Å, Yb at 3.51 Å, P at 4.02 Å, 2 H at 4.14 Å, 2 O (out of HO2) at 4.24 Å and O at 4.53 Å beneath it as cut"]}, "method": {"name": "r²SCAN+rVV10 on a slab", "program": "dft"}, "notes": ["The cut isn't flat, but goes round some atoms.", "The cut breaks 1.1 Yb–O (2.19 Å) bonds per nm², for the two new faces together.", "The slab's two sides differ, so its energy and stress are their means, and any pair of numbers is in the order of the terminations.", "The slab is bare and stoichiometric. A learned potential (PET-OMat) chose its cut.", "The values leave out spin–orbit coupling.", "The remaining notes are on the crystal's structure and ground state.", "r²SCAN binds trivalent Yb too weakly, by about 0.6 eV for each Yb atom beyond its usual error, and divalent YbCl₂ by 0.4, in our tests against measurement. It also puts Yb's filled 4f levels too high, which narrows the gap of a compound of divalent Yb or closes it.", "Beside the open 4f shell of trivalent Ce, Eu or Yb, the gap in r²SCAN+rVV10 usually opens at the 4f levels, and was 4 to 8 times too narrow in our tests on five oxides.", "With spin–orbit coupling a gap in r²SCAN+rVV10 is usually too narrow, so it needn't be nearer the real one than the gap without.", "r²SCAN+rVV10 can choose the wrong magnetic order, or give one to a crystal that really has none."], "caution": "Some of these results are doubtful; see the notes after them.", "values": {"mean_surface_energy_J_per_m2": null, "ionisation_energy_eV": null, "electron_affinity_eV": null}, "structure": {"cell": {"a": 13.628, "b": 5.692, "c": 11.807, "beta": 121.99}, "sites": [["Yb", "2a", 0, 0, 0], ["Yb", "2c", 0, 0, 0.5], ["H", "4i", 0.2021, 0, 0.3856], ["H", "4i", 0.2839, 0, 0.2639], ["H", "4i", 0.3297, 0, 0.648], ["H", "4i", 0.4771, 0, 0.2222], ["H", "8j", 0.237, 0.1954, 0.8724], ["P", "4i", 0.1672, 0, 0.8545], ["P", "4i", 0.3098, 0, 0.3963], ["P", "4i", 0.4212, 0, 0.7821], ["O", "4i", 0.0622, 0, 0.7139], ["O", "4i", 0.1434, 0, 0.9662], ["O", "8j", 0.0847, 0.2745, 0.154], ["O", "8j", 0.1281, 0.2735, 0.5369]], "relaxed_in": "r²SCAN+rVV10", "starting_structure": "a measured one from the Crystallography Open Database", "slab": {"atoms": 160, "thickness_A": 20.7, "surface_cell": {"a": 5.69, "b": 16.71, "gamma": 80.2}}}, "ground_state": {"method": "r²SCAN+rVV10", "program": "dft", "energy_above_hull_meV_per_atom": 62, "magnetic_order": "ferromagnetic", "kind_of_order_is_decided_in_this_method": false}, "notes_on_the_results": {"notes": ["As cut, the slab seems to have an electric field inside, from a polar cut or from charge that passes between its sides, and it wasn't relaxed. Another termination of this face needn't have one. Such a field tilts a slab's levels, and makes its energy depend on its thickness. So its figures are unreliable, and none is given as a value.", "The remaining notes are on the crystal's structure and ground state.", "Its volume ends 5% smaller than in the measured structure from which it began. The calculation leaves out thermal and zero-point expansion.", "The magnetic order is undecided, since the lowest states are too close to rank with confidence."], "on_the_method": {"known_error": "None applies, since it gives no value."}}, "run_times": {"this_property": ["The learned potential PET-OMat, first guess at the structure, which DFT may not use (32 atoms): 16 s on 4 vCPUs (Intel Xeon).", "The learned potential PET-OMat, screening and relaxations of candidate slabs, 3 runs: from 5.9 min (at most 96 atoms, 1 face) to 18 min (at most 200 atoms, 5 faces) on 16 vCPUs (AMD EPYC), summing to 39 min.", "r²SCAN+rVV10 relaxation in a fixed cell, 2 runs (spin-polarised, cell with vacuum): 84 s (64 atoms, 6 k-points, 8 steps) and 97 s (96 atoms, 8 k-points, 6 steps) on 16 vCPUs (AMD EPYC).", "r²SCAN+rVV10 single point, 7 runs (spin-polarised): from 25 s (32 atoms, 48 k-points) to 4.8 min (160 atoms, 8 k-points, cell with vacuum) on 16 vCPUs (AMD EPYC), summing to 11 min.", "r²SCAN+rVV10 single point (160 atoms, 40 k-points, spin-polarised, cell with vacuum): 11 min on 32 vCPUs (AMD EPYC).", "r²SCAN+rVV10 single point with band energies, 2 runs (spin-polarised): 16 s (32 atoms, 24 k-points, bands at 1 k-point) and 2.1 min (96 atoms, 15 k-points, bands at 18 k-points, cell with vacuum) on 16 vCPUs (AMD EPYC).", "HSE06 single point with band energies (32 atoms, 24 k-points, bands at 1 k-point, spin-polarised): 9.8 min on 16 vCPUs (AMD EPYC).", "HSE06 single point (64 atoms, 6 k-points, spin-polarised, cell with vacuum): 2.5 h on 16 vCPUs (AMD EPYC).", "Together these used 63 vCPU-hours.", "These runs were for 2 cuts of its faces together."]}}